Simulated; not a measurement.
{"formula": "CaCuBi2", "space_group": "P4/nmm", "property": "Bader charges", "method": {"name": "r²SCAN+rVV10, with Bader's analysis of the density", "program": "our DFT code", "known_error": "In our tests on over 100 crystals, our DFT code's and VASP's mean charges of an element differed by 0.01 e in the median, and by about 0.3 e at most, in perchlorates, where our DFT code's match a calculation with all the electrons."}, "notes": ["Sites are numbered by element in the order of the structure's list, and are given only where an element's atoms differ by 0.05 e or more.", "A Bader charge is not an oxidation state: in a salt it's usually smaller, and in an alloy it also counts how the atoms share the space.", "Our own script averages the atoms' charges, and gives any maximum of the density on a bond between two like atoms of a non-metal or metalloid to those atoms.", "Electrons between the atoms, as in an electride, count as an atom's unless the density has a maximum there.", "The values leave out spin–orbit coupling."], "values": {"mean_charges_e": {"Ca": 1.37, "Cu": -0.21, "Bi": -0.58}, "charges_of_unlike_sites_e": {"Bi1": -0.51, "Bi2": -0.65}, "mean_basin_volumes_Å3": {"Ca": 14.6, "Cu": 16.9, "Bi": 34.8}}, "structure": {"origin_choice": 2, "cell": {"a": 4.523, "c": 9.883}, "sites": [["Ca", "2c", 0.25, 0.25, 0.2341], ["Cu", "2a", 0.75, 0.25, 0], ["Bi", "2b", 0.75, 0.25, 0.5], ["Bi", "2c", 0.25, 0.25, 0.8477]], "relaxed_in": "r²SCAN+rVV10", "starting_structure": "a calculated one from the Alexandria database"}, "ground_state": {"method": "r²SCAN+rVV10", "program": "our DFT code", "energy_above_hull_meV_per_atom": 74, "magnetic_order": "none"}, "notes_on_the_results": {"notes": ["The remaining notes are on the crystal's structure and ground state.", "Spin–orbit coupling takes the ground state's density of states at the Fermi level from 0.39 to 0.47 per eV per atom."]}, "run_times": {"this_property": ["Our DFT code, r²SCAN+rVV10 single point with Bader charges (8 atoms, 432 k-points): 23 s on 4 vCPUs (AMD EPYC)."]}}